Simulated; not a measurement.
{"material": "amorphous Hf₆₀Y₃₄Nb₆ oxide", "nominal_atomic_percent": {"Hf": 20.98, "Nb": 2.1, "O": 65.03, "Y": 11.89}, "how_its_cells_were_made": "The learned potential PET-MAD-S 1.6 cooled 6 melts of about 100 atoms (starting temperature 4200 to 4500 K) at 93 to 300 K/ps, with its pressure corrected to DFT's, to 45% of their starting temperature, and then to 300 K in a few ps. VASP, in r²SCAN+rVV10 without spin, then relaxed each glass's atoms and volume at 0 K. Springs kept the hot anions from pairing. So fast a quench leaves more disorder than a real glass has, and the composition may really crystallise or unmix.", "cell": "Number 6 of 6. One cell's values scatter about the glass's.", "atoms_in_the_cell": {"Hf": 21, "Nb": 2, "O": 65, "Y": 12}, "structure": {"method": "A learned potential's quench, last relaxed in r²SCAN+rVV10 by our DFT code.", "cubic_cell_side_angstrom": 10.962, "positions_angstrom": {"Hf": [[8.81, 3.73, 9.37], [10.88, 10.54, 1.23], [6.7, 5.79, 5.96], [5.56, 10.88, 6.95], [8.26, 9.21, 0.97], [2.53, 10.82, 5.81], [5.08, 5.14, 8.7], [2.06, 5.61, 4.59], [7.31, 6.2, 10.84], [9.87, 6.38, 6.75], [8.73, 3.82, 3.9], [5.38, 5.62, 2.99], [7.27, 10.55, 4.35], [3.84, 2.87, 0.98], [3.21, 2.25, 8.48], [1.21, 2.25, 3.41], [2.53, 9.66, 10.56], [4.76, 8.28, 4.88], [8.57, 7.17, 3.5], [0.98, 2.22, 10.7], [4.37, 0.21, 3.02]], "Nb": [[7.38, 1.42, 1.48], [8.95, 1.39, 6.61]], "O": [[6.53, 10.19, 0.83], [10.51, 3.32, 3.0], [6.53, 4.3, 4.26], [1.14, 9.45, 6.37], [10.14, 3.02, 10.75], [7.88, 2.99, 2.22], [3.96, 4.9, 4.29], [5.1, 6.94, 6.48], [5.01, 1.44, 8.16], [0.85, 6.02, 10.85], [8.2, 2.33, 8.04], [1.09, 0.85, 4.77], [6.58, 7.0, 4.27], [6.97, 4.59, 9.58], [9.06, 0.48, 4.67], [4.01, 9.47, 6.6], [4.3, 0.9, 5.25], [2.34, 0.58, 7.71], [6.95, 1.02, 5.99], [0.81, 1.29, 1.65], [9.52, 2.93, 5.59], [1.9, 3.65, 0.91], [0.91, 0.18, 10.3], [6.68, 6.8, 1.68], [3.26, 2.07, 2.85], [8.69, 5.47, 5.21], [9.24, 10.35, 7.06], [4.16, 3.78, 9.84], [6.36, 1.0, 3.27], [3.27, 6.04, 8.6], [3.15, 9.8, 4.09], [8.91, 0.2, 1.66], [1.25, 6.17, 2.91], [6.6, 10.32, 8.51], [0.85, 5.83, 6.3], [8.23, 9.15, 3.19], [7.78, 8.02, 10.22], [5.31, 1.54, 1.18], [5.82, 4.31, 6.97], [1.53, 3.66, 4.78], [4.4, 9.6, 9.99], [6.58, 9.35, 5.88], [5.59, 9.58, 3.48], [9.67, 9.74, 10.6], [8.95, 5.38, 2.67], [3.1, 7.76, 0.52], [4.28, 7.32, 2.96], [9.75, 7.74, 5.06], [9.41, 7.62, 1.52], [9.18, 5.5, 10.59], [9.89, 4.65, 7.92], [10.69, 1.45, 7.41], [0.96, 8.9, 0.72], [1.38, 3.06, 8.95], [1.62, 8.72, 9.04], [0.36, 9.7, 2.98], [7.83, 6.66, 7.35], [10.08, 7.87, 8.11], [3.48, 10.13, 1.53], [5.4, 6.55, 10.16], [3.16, 1.5, 10.51], [3.14, 3.36, 6.87], [4.58, 4.7, 1.42], [7.42, 1.81, 10.66], [2.82, 7.4, 5.13]], "Y": [[4.77, 3.11, 5.4], [10.47, 9.82, 4.9], [0.64, 3.48, 6.87], [2.9, 5.74, 10.77], [10.54, 7.59, 10.31], [0.23, 10.36, 8.24], [7.94, 8.77, 7.99], [5.57, 0.47, 10.1], [10.68, 4.91, 1.35], [2.12, 8.31, 2.59], [2.68, 7.69, 7.34], [5.09, 8.41, 0.92]]}}, "density": {"method": "The volume that VASP's r²SCAN+rVV10 gave after the learned potential's quench.", "known_error": "It was 4% from the measured density (root mean square) in 45 oxide glasses and dense films.", "g_per_cm3": 7.62}, "thermal_conductivity": {"method": "Calculated by the harmonic theory of Allen and Feldman, in r²SCAN+rVV10 without spin, by our plane-wave PAW DFT code. That relaxed the cell's atoms again at its volume, to 0.003 eV/Å, and found its force constants by perturbation theory, at 500 eV and Γ. They were interpolated to 4×4×4 wavevectors, with the long-ranged forces of the Born charges. A mode's diffusivity sums its couplings to the others by the heat flux, and we gave that sum's delta function a Gaussian's standard deviation of 1.1 meV, which is four spacings of the lower half of the modes. The modes have Bose–Einstein statistics, and the structure is frozen at every temperature. Anharmonicity, the long free paths of sound waves, any electrons' heat and a film's interfaces are left out.", "known_error": "It usually reads low, and it failed its check on films. For about 55 bulk oxide glasses at room temperature, it gave a median 0.8 of the measured value, and 0.65 to 1.1 for eight in ten. About a quarter of those were measured as diffusivities, which we multiplied by our own heat capacities. For 19 oxide and nitride films the median was 0.8 too, but that range was 0.5 to 1.6, and it predicted the changes between one laboratory's films no better than assuming none. In–Zn and In–Ga–Zn oxides read 0.45 to 0.75, and no oxide of Hf or Zr could be checked. Other temperatures are nearly unchecked, and the cold values can be much lower still, as Si₃N₄'s was at 100 K.", "at_300_k_w_per_m_k": 0.802, "along_x_y_and_z_at_300_k_w_per_m_k": [0.808, 0.786, 0.813], "by_temperature_w_per_m_k": {"100 K": 0.416, "150 K": 0.563, "200 K": 0.671, "250 K": 0.748, "300 K": 0.802, "400 K": 0.869, "500 K": 0.906, "600 K": 0.928}}, "dielectric_response": {"method": "Perturbation theory in r²SCAN+rVV10 by our DFT code, on a shifted 2×2×2 mesh, with the ions' part from the harmonic modes at Γ. One soft mode can dominate that part in a cell.", "known_error": "These weren't themselves checked against measurements. In 356 oxide cells both constants were a median 2% above those of a method in VASP, whose static constant erred by about 25% against measured oxides. That one was 1.6 to 1.8 times too high for five of nine films with much La or Zr, and only 0.4 to 0.6 of the four highest measured constants, those of Nb₂O₅, SrTa₂O₆, LaLuO₃ and a bismuth borate.", "electronic_dielectric_constant": 4.17, "static_dielectric_constant": 20.7, "mean_born_charges_e": {"Hf": 4.84, "Nb": 5.67, "O": -2.46, "Y": 3.9}}, "notes_on_the_results": {"remarks": ["1 of the 6 melts showed Bragg peaks at first, and ended amorphous only when cooled again, faster."]}, "run_times": ["r²SCAN+rVV10 relaxation, perturbation theory with a field and Allen–Feldman sums in our DFT code (100 atoms): 898 s on 16 vCPUs (AMD EPYC)."]}